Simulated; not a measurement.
{"formula": "Zn7In", "space_group": "Fm-3m", "property": "Bader charges", "method": {"name": "r²SCAN, with Bader's analysis of the density", "program": "our DFT code", "known_error": "In our tests on over 100 crystals, our DFT code's and VASP's mean charges of an element differed by 0.01 e in the median, and by about 0.3 e at most, in perchlorates, where our DFT code's match a calculation with all the electrons."}, "notes": ["A Bader charge is not an oxidation state: in a salt it's usually smaller, and in an alloy it also counts how the atoms share the space.", "Our own script averages the atoms' charges, and gives any maximum of the density on a bond between two like atoms of a non-metal or metalloid to those atoms.", "Electrons between the atoms, as in an electride, count as an atom's unless the density has a maximum there."], "values": {"mean_charges_e": {"Zn": -0.01, "In": 0.08}, "mean_basin_volumes_Å3": {"Zn": 15.4, "In": 18.8}}, "structure": {"cell": {"a": 7.97}, "sites": [["Zn", "4a", 0, 0, 0], ["Zn", "24d", 0, 0.25, 0.25], ["In", "4b", 0.5, 0.5, 0.5]], "relaxed_in": "r²SCAN", "starting_structure": "a calculated one from the Alexandria database"}, "ground_state": {"method": "r²SCAN", "program": "our DFT code", "energy_above_hull_meV_per_atom": 102, "magnetic_order": "none"}, "run_times": {"this_property": ["Our DFT code, r²SCAN single point with Bader charges (8 atoms, 9×9×9 k-mesh): 11 s on 4 vCPUs (Intel Xeon)."]}}